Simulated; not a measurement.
{"formula": "RbNa3Li12Si4O16", "space_group": "I4/m", "property": "lattice thermal conductivity", "of": {"temperature_K": 600}, "method": {"name": "the phonons' Boltzmann equation with three-phonon, four-phonon and isotope scattering, and wave-like tunnelling between branches, on forces from r²SCAN", "program": "The DFT code, phono3py 4.13 and FourPhonon 1.3, with our own scripts for the force constants", "known_error": "In our test of r²SCAN near 300 K on 7 crystals with such strongly damped phonons, it was typically a factor of 1.4 from the measured value, and mostly too low."}, "notes": ["The crystal is taken as perfectly ordered, and any mixing of its elements on one kind of site, as in a solid solution, would usually lower the conductivity, and greatly if their masses differ widely.", "The conductivity is a mean over directions, for the perfect lattice as it is at 0 K, whether or not that survives to this temperature.", "The force constants were fitted to the forces in 40 randomly displaced supercells, with Born charges found by perturbation theory with r²SCAN.", "The strongest bonds set the cubic forces' share, which says little of a loosely held atom.", "The carriers' medians are weighted by the heat that each mode carries, and that of the free path needn't be the product of the other two. These medians follow whichever modes still carry the heat, so more scattering can raise them.", "Branches are counted from the lowest at each wavevector.", "The phonons' mesh has 126 wavevectors, and a listed mode's share of the heat is that of all its equivalent wavevectors together. The modes nearest Γ also stand for the longer waves that the mesh misses, so their shares, and those of the lowest frequencies, depend on the mesh. The four-phonon rates are sampled at random, so the lifetime and share of a mode that is scattered mostly that way can be far off.", "Tunnelling between branches is in the conductivity, and is left out of the shares of the heat and of the medians.", "An element's sites are numbered in the order in which the structure lists them.", "Wavevectors q are in the reciprocal axes of the conventional cell.", "The remaining notes are on the crystal's structure and ground state.", "The gap in r²SCAN is typically 20 to 30% too narrow, by our tests."], "caution": "Some of these results are doubtful; see the notes after them.", "values": {"conductivity_W_per_m_K": 1.8, "conductivity_by_axis_W_per_m_K": {"a": 1.6, "b": 1.6, "c": 2.0}, "isotopically_pure_conductivity_W_per_m_K": 1.8, "conductivity_in_100_nm_grains_W_per_m_K": 1.6, "conductivity_by_axis_within_one_100_nm_grain_W_per_m_K": {"a": 1.5, "b": 1.5, "c": 1.8}, "frequency_below_which_heat_is_carried_in_100_nm_grains_cm-1": {"50%": 61, "90%": 253}, "percent_of_heat_by_the_lowest_three_branches_in_100_nm_grains": 71, "lattice_thermal_diffusivity_mm2_per_s": 0.49, "isochoric_heat_capacity_MJ_per_m3_K": 3.62, "heat_carriers": {"median_free_path_nm": 12, "median_speed_km_per_s": 3.6, "median_lifetime_ps": 3.0, "percent_of_heat_capacity_that_carries_half_the_heat": 0.28}, "frequency_below_which_heat_is_carried_cm-1": {"50%": 54, "90%": 221}, "percent_of_heat_by_frequency_cm-1": {"0 to 50": 36, "50 to 100": 42, "100 to 150": 6, "150 to 200": 4, "200 to 250": 3, "250 to 300": 1, "300 to 350": 1, "350 to 400": 1, "400 to 450": 1, "over 450": 5}, "percent_of_heat_by_branch": {"1": 30, "2": 31, "3": 14, "4": 3, "5": 2, "6": 1, "7 to 108": 18}, "modes_that_carry_the_most_heat": [{"branch": 2, "at": "q = (1/3, 0, 0)", "equivalent_wavevectors": 4, "frequency_cm-1": 45, "speed_km_per_s": 4.1, "lifetime_ps": 6.9, "percent_of_heat": 9.7}, {"branch": 1, "at": "q = (1/3, 0, 0)", "equivalent_wavevectors": 4, "frequency_cm-1": 41, "speed_km_per_s": 3.7, "lifetime_ps": 6.5, "percent_of_heat": 7.5}, {"branch": 2, "at": "q = (1/3, 0, 1/7)", "equivalent_wavevectors": 8, "frequency_cm-1": 54, "speed_km_per_s": 3.8, "lifetime_ps": 4.0, "percent_of_heat": 7.4}, {"branch": 1, "at": "q = (1/3, 0, 1/7)", "equivalent_wavevectors": 8, "frequency_cm-1": 47, "speed_km_per_s": 3.6, "lifetime_ps": 4.1, "percent_of_heat": 6.7}, {"branch": 3, "at": "q = (0, 0, 1/7)", "equivalent_wavevectors": 2, "frequency_cm-1": 53, "speed_km_per_s": 6.6, "lifetime_ps": 5.0, "percent_of_heat": 5.7}, {"branch": 3, "at": "q = (1/3, 0, 0)", "equivalent_wavevectors": 4, "frequency_cm-1": 65, "speed_km_per_s": 5.7, "lifetime_ps": 2.1, "percent_of_heat": 5.7}, {"branch": 2, "at": "q = (0, 0, 1/7)", "equivalent_wavevectors": 2, "frequency_cm-1": 31, "speed_km_per_s": 4.0, "lifetime_ps": 12, "percent_of_heat": 5.3}, {"branch": 1, "at": "q = (0, 0, 1/7)", "equivalent_wavevectors": 2, "frequency_cm-1": 31, "speed_km_per_s": 4.0, "lifetime_ps": 12, "percent_of_heat": 5.3}], "heat_capacity_weighted_anharmonic_linewidth_percent_of_frequency": 7.6, "that_linewidth_without_four_phonon_scattering_percent": 4.8, "cubic_forces_at_classical_thermal_displacements_percent_of_harmonic": 23, "four_phonon_percent_of_heat_carrying_phonons_scattering": 22, "tunnelling_percent_of_conductivity": 49}, "structure": {"cell": {"a": 10.843, "c": 6.285}, "sites": [["Rb", "2a", 0, 0, 0], ["Na", "2b", 0, 0, 0.5], ["Na", "4d", 0, 0.5, 0.25], ["Li", "8h", 0.0733, 0.2851, 0], ["Li", "16i", 0.1071, 0.7658, 0.256], ["Si", "8h", 0.2197, 0.5748, 0], ["O", "8h", 0.1067, 0.6739, 0], ["O", "8h", 0.161, 0.4347, 0], ["O", "16i", 0.084, 0.1964, 0.2837]], "relaxed_in": "r²SCAN", "starting_structure": "a calculated one from the Materials Project"}, "ground_state": {"method": "r²SCAN", "program": "dft", "energy_above_hull_meV_per_atom": 0, "magnetic_order": "none"}, "notes_on_the_results": {"notes": ["The conductivity would be 19% higher without four-phonon scattering, and unchanged in the relaxation-time approximation.", "Our own correction for the longest sound waves, which phono3py's mesh samples poorly, gives 11% of the conductivity.", "The grains' walls are taken to scatter every phonon. The conductivity in grains includes 0.87 W/(m K) of tunnelling, which was calculated again with the walls' scattering added to the modes' widths. The values by axis within one grain include tunnelling.", "Tunnelling isn't calculated again for the mean values without four-phonon scattering and with one isotope of each element, but is held at 0.87 W/(m K).", "By the fitted force constants, the lowest optical mode at Γ is 78 cm⁻¹, moving the atoms mostly along c, with 54% of its kinetic energy on Rb and 31% on Na (28% on Na1); and the lowest mode of the waves that double the cell, at q = (1/2, 1/2, 0), is 68 cm⁻¹, moving the atoms mostly along c, with 68% of its kinetic energy on Rb and 28% on Na (28% on Na1). A mode can be low because its atoms are heavy, so these shares needn't show which atom is held most loosely.", "At 600 K its phonons are strongly damped. Heat then also shifts their frequencies, which is left out, and can change the value by a third or more.", "A separate calculation of its harmonic spectrum, by frozen waves, found no imaginary mode at its own wavevectors."]}, "run_times": {"this_property": ["Drawing of randomly displaced supercells: 3 s on 4 vCPUs (AMD EPYC).", "r²SCAN single point, 44 runs: from 7 s (144 atoms, 2 k-points) to 28 s (180 atoms, 2×2×2 k-mesh) on 16 vCPUs (AMD EPYC), summing to 9.5 min.", "r²SCAN DFPT permittivity and Born charges with their ground state (36 atoms, 32 k-points, further k-points of its own for the field's response): 12 s on 16 vCPUs (AMD EPYC).", "phono3py and FourPhonon, phonon Boltzmann transport with three-phonon scattering and randomly sampled four-phonon processes, after a fit of force constants to given forces (36 atoms, 126 three-phonon q-points): 5.8 min on 16 vCPUs (AMD EPYC).", "Together these used 4.1 vCPU-hours."]}}